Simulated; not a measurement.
{"formula": "Sr3SbO6", "space_group": "R-3", "property": "relaxed structure and formation energy", "method": {"name": "r²SCAN", "program": "dft", "known_error": "On oxides and halides in our tests, it missed measured formation enthalpies by 0.07 eV per atom and volumes by 1% on average. Its competing phases and elements may have used any of our builds. Put on one zero, their energies agreed within 0.13 meV per atom in nine of ten, but about one magnetic run in fifty ended in another state."}, "notes": ["A learned potential took the relaxation's first steps, and DFT finished it. No distortion of lower symmetry was looked for, except any that an order of spins or orbitals brings, so the crystal may be unstable against one.", "The values with spin–orbit coupling rest on a further run, with no atom moved and the spins started along c. All the others leave it out.", "The hull is built from a list of measured and predicted phases of these elements, in the same method. Most of those were relaxed by a learned potential and then loosely by DFT, which in a few left the potential's cell as it was.", "The states at the Fermi level are averaged over about 0.1 eV.", "A label such as Sb1 counts that element's sites, in the structure's order.", "The formation energy is relative to fcc Sr (ferromagnetic in r²SCAN, unlike the real metal; the moments lower that metal by about 8 meV per Sr atom), rhombohedral Sb and O₂ molecules.", "Our list of phases has no other structure of this formula, so none was compared.", "r²SCAN can give a metal moments that are too large, or that the real one lacks, and can choose the wrong order."], "caution": "Some of these results are doubtful; see the notes after them.", "values": {"formation_energy_eV_per_atom": -2.443, "energy_above_hull_meV_per_atom": 84, "cohesive_energy_eV_per_atom": 4.94, "band_gap_eV": 0.0, "states_at_fermi_level_per_eV_per_atom": 0.71, "unenhanced_sommerfeld_coefficient_mJ_per_K2_per_mol_of_atoms": 1.68, "density_g_per_cm3": 4.81, "volume_Å3_per_atom": 16.6, "magnetic_order": "ferromagnetic", "kind_of_order_is_decided_in_this_method": true, "net_moment_μB_per_formula_unit": 1.0, "formation_energy_with_spin_orbit_eV_per_atom": -2.439, "band_gap_with_spin_orbit_eV": 0.0, "states_at_fermi_level_with_spin_orbit_per_eV_per_atom": 0.71, "dimensions_of_bonding": 3, "is_polar": false, "nearest_neighbours_Å": {"Sb–O": 2.0, "Sr–O": 2.45}, "neighbours": {"Sr": "6 O at 2.45 to 2.62 Å", "Sb1": "6 O at 2.00 Å [SbO₆ octahedron]", "Sb2": "6 O at 2.00 Å [SbO₆ octahedron, angles 86 to 94°]", "O1": "1 Sb at 2.00 Å and 3 Sr (1 at 2.46, 1 at 2.51 and 1 at 2.53 Å)", "O2": "1 Sb at 2.00 Å and 3 Sr (1 at 2.45, 1 at 2.53 and 1 at 2.62 Å)"}, "shortest_distances_of_other_pairs_Å": {"Sr–Sb": 3.48, "Sr–Sr": 3.64}, "lowest_mixture_of_other_formulas": [{"formula": "Sr6Sb2O11", "space_group": "P1", "share_of_atoms": 0.713, "formation_energy_eV_per_atom": -2.655, "structure_is_by_analogy": true}, {"formula": "SrO2", "space_group": "C2/c", "share_of_atoms": 0.15, "formation_energy_eV_per_atom": -2.097, "structure_is_from": "OQMD"}, {"formula": "Sr2Sb2O7", "space_group": "Imma", "share_of_atoms": 0.138, "formation_energy_eV_per_atom": -2.335, "structure_is_from": "the Materials Project"}], "energy_above_that_mixture_meV_per_atom": 84}, "structure": {"cell": {"a": 9.959, "c": 11.595}, "sites": [["Sr", "18f", 0.0371, 0.2683, 0.2079], ["Sb", "3a", 0, 0, 0], ["Sb", "3b", 0, 0, 0.5], ["O", "18f", 0.0251, 0.1725, 0.8978], ["O", "18f", 0.0275, 0.1815, 0.4072]], "relaxed_in": "r²SCAN", "before_relaxation": {"source": "a calculated one from the Open Quantum Materials Database", "space_group": "R-3", "cell": {"a": 9.951, "c": 11.597}, "sites": [["Sr", "18f", 0.0371, 0.2682, 0.2081], ["Sb", "3a", 0, 0, 0], ["Sb", "3b", 0, 0, 0.5], ["O", "18f", 0.0254, 0.1737, 0.897], ["O", "18f", 0.0275, 0.1831, 0.4066]]}}, "notes_on_the_results": {"notes": ["Through its 6 O, Sr shares edges with 4 Sr and 2 Sb, and corners with 4 Sr (Sr–O–Sr 110 to 119°) and 2 Sb. Through its 6 O, each Sb shares edges with 6 Sr, and corners with 6 Sr.", "The SrO₂ in the mixture lies 9 meV per atom below a measured form, which is in space group I4/mmm (COD 1010114).", "The relaxed crystal is itself among the listed phases, one from OQMD.", "The crystal's carriers and moments are those of holes in its anions' p bands. A functional without exact exchange spreads such holes too far, and so can a hybrid on the same symmetric structure. A real crystal would probably trap them, on single anions or in bonds between two, and not be a magnetic metal."]}, "run_times": {"relaxation_and_ground_state": ["The learned potential PET-MAD, first guess at the structure, which DFT may not use (20 atoms): 11 s on 4 vCPUs (AMD EPYC).", "r²SCAN single point, 4 runs (20 atoms): from 7 s (54 k-points, light settings) to 20 s (54 k-points, spin-polarised, light settings) on 4 vCPUs (AMD EPYC), summing to 47 s.", "r²SCAN single point, 14 runs (spin-polarised): from 7 s (20 atoms, 80 k-points, light settings) to 2.8 min (40 atoms, 40 k-points, light settings) on 16 vCPUs, summing to 11 min.", "r²SCAN relaxation, 3 runs (spin-polarised): from 32 s (20 atoms, 128 k-points, 4 steps) to 3.2 min (40 atoms, 216 k-points, 5 steps) on 16 vCPUs (AMD EPYC), summing to 4.7 min.", "r²SCAN single point with band energies, 2 runs (20 atoms, 432 k-points, spin-polarised): 35 s (bands at 12 k-points) and 43 s (bands at 112 k-points) on 16 vCPUs.", "r²SCAN single point with density of states (20 atoms, 54 k-points, 432-point k-mesh for the density of states, spin-polarised): 21 s on 16 vCPUs (AMD EPYC).", "r²SCAN+SOC single point with density of states (20 atoms, 54 k-points, 432-point k-mesh for the density of states): 56 s on 16 vCPUs (AMD EPYC).", "Together these used 4.9 vCPU-hours."]}}